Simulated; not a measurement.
{"formula": "Mn5Al8", "space_group": "R3m", "property": "lattice thermal conductivity", "of": {"temperature_K": 600}, "method": {"name": "the phonons' Boltzmann equation with three-phonon, four-phonon and isotope scattering but none by electrons or spins, and wave-like tunnelling between branches, on forces from r²SCAN", "program": "The DFT code, phono3py 4.13 and FourPhonon 1.3, with our own scripts for the force constants", "known_error": "In our test on six metals, against the lattice's part in published calculations that have the electrons' scattering, three came within 15% and three were about 2 to 4 times too high, and four carbides and nitrides that we checked for their high values were 4 to 9 times too high."}, "notes": ["The conductivity is a mean over directions, for the perfect lattice as it is at 0 K, whether or not that survives to this temperature.", "The force constants were fitted to the forces in 54 randomly displaced supercells, without the long-range forces of Born charges, which need a gap.", "In r²SCAN the crystal has no gap, or one of under 0.1 eV. Heat that electrons carry, which is most of a good metal's, is left out, and so is their scattering of phonons. In our test, InAs, InSb and black phosphorus, whose calculated gaps are under 0.1 eV, came within 13% of their measured conductivities. Cu, TiC and θ-TaN came within 15% of the lattice's part in published calculations that have that scattering, but W was 4 times as high. Al was about 2 to 3.5 times as high as published even without it. TiN, HfN, TaC and NbC, which were checked for their high values, were 4 to 9 times as high as published lattice parts.", "The strongest bonds set the cubic forces' share, which says little of a loosely held atom.", "The carriers' medians are weighted by the heat that each mode carries, and that of the free path needn't be the product of the other two. These medians follow whichever modes still carry the heat, so more scattering can raise them.", "Branches are counted from the lowest at each wavevector.", "The phonons' mesh has 189 wavevectors, and a listed mode's share of the heat is that of all its equivalent wavevectors together. The modes nearest Γ also stand for the longer waves that the mesh misses, so their shares, and those of the lowest frequencies, depend on the mesh. The four-phonon rates are sampled at random, so the lifetime and share of a mode that is scattered mostly that way can be far off.", "Tunnelling between branches is in the conductivity, and is left out of the shares of the heat and of the medians. Tunnelling isn't calculated again for any figure in grains, with one isotope or without four-phonon scattering.", "The grains' walls are taken to scatter every phonon.", "The heat capacity and the diffusivity too are the vibrations' alone.", "The supercells' electrons are smeared by 0.2 eV, which weakens any anomaly that comes from the Fermi surface.", "Wavevectors q are in the reciprocal axes of the conventional cell.", "The remaining notes are on the crystal's structure and ground state.", "A real form can lie above another if it is made at high pressure or temperature. DFT can also misrank two forms, as r²SCAN puts rutile above anatase, and hcp Co above bcc.", "r²SCAN can give a metal moments that are too large, or that the real one lacks, and can choose the wrong order.", "r²SCAN's large moments on Mn made several metals' volumes over 5% too large in our tests."], "caution": "Some of these results are doubtful; see the notes after them.", "structure": {"cell": {"a": 12.85, "c": 7.892}, "sites": [["Mn", "3a", 0, 0, 0], ["Mn", "9b", 0.0783, 0.9217, 0.7699], ["Mn", "9b", 0.1162, 0.8838, 0.1015], ["Mn", "9b", 0.2153, 0.7847, 0.6253], ["Al", "3a", 0, 0, 0.5356], ["Al", "9b", 0.1175, 0.8825, 0.4487], ["Al", "9b", 0.2152, 0.7848, 0.2704], ["Al", "9b", 0.2612, 0.7388, 0.925], ["Al", "18c", 0.001, 0.3767, 0.5294]], "relaxed_in": "r²SCAN", "starting_structure": "a calculated one from the Materials Project"}, "values": {"conductivity_W_per_m_K": 1.5, "conductivity_by_axis_W_per_m_K": {"a": 1.5, "b": 1.5, "c": 1.5}, "isotopically_pure_conductivity_W_per_m_K": 1.5, "conductivity_in_100_nm_grains_W_per_m_K": 1.4, "lattice_thermal_diffusivity_mm2_per_s": 0.55, "isochoric_heat_capacity_MJ_per_m3_K": 2.78, "heat_carriers": {"median_free_path_nm": 13, "median_speed_km_per_s": 3.7, "median_lifetime_ps": 2.8, "percent_of_heat_capacity_that_carries_half_the_heat": 0.38}, "frequency_below_which_heat_is_carried_cm-1": {"50%": 62, "90%": 162}, "percent_of_heat_by_frequency_cm-1": {"0 to 50": 44, "50 to 75": 32, "75 to 100": 6, "100 to 125": 4, "125 to 150": 4, "150 to 175": 3, "175 to 200": 2, "200 to 225": 1, "over 225": 5}, "percent_of_heat_by_branch": {"1": 25, "2": 28, "3": 25, "4": 1, "5": 4, "6": 1, "7 to 78": 17}, "modes_that_carry_the_most_heat": [{"branch": 1, "at": "q = (1/3, 0, 0)", "equivalent_wavevectors": 6, "frequency_cm-1": 39, "speed_km_per_s": 3.7, "lifetime_ps": 6.7, "percent_of_heat": 7.7}, {"branch": 2, "at": "q = (1/3, 0, 0)", "equivalent_wavevectors": 6, "frequency_cm-1": 40, "speed_km_per_s": 3.8, "lifetime_ps": 5.5, "percent_of_heat": 6.5}, {"branch": 3, "at": "q = (0, 1/3, 1/7)", "equivalent_wavevectors": 6, "frequency_cm-1": 74, "speed_km_per_s": 5.8, "lifetime_ps": 2.9, "percent_of_heat": 6.4}, {"branch": 3, "at": "q = (0, 0, 1/7)", "equivalent_wavevectors": 2, "frequency_cm-1": 38, "speed_km_per_s": 6.2, "lifetime_ps": 10, "percent_of_heat": 6.2}, {"branch": 3, "at": "q = (1/3, 0, 0)", "equivalent_wavevectors": 6, "frequency_cm-1": 62, "speed_km_per_s": 5.9, "lifetime_ps": 2.2, "percent_of_heat": 6.1}, {"branch": 2, "at": "q = (1/3, 0, 1/7)", "equivalent_wavevectors": 6, "frequency_cm-1": 46, "speed_km_per_s": 3.7, "lifetime_ps": 5.2, "percent_of_heat": 4.7}, {"branch": 1, "at": "q = (1/3, 0, 1/7)", "equivalent_wavevectors": 6, "frequency_cm-1": 45, "speed_km_per_s": 3.6, "lifetime_ps": 4.5, "percent_of_heat": 3.9}, {"branch": 3, "at": "q = (1/3, 0, 1/7)", "equivalent_wavevectors": 6, "frequency_cm-1": 69, "speed_km_per_s": 5.0, "lifetime_ps": 2.4, "percent_of_heat": 3.9}], "heat_capacity_weighted_anharmonic_linewidth_percent_of_frequency": 4.2, "cubic_forces_at_classical_thermal_displacements_percent_of_harmonic": 23, "four_phonon_percent_of_heat_carrying_phonons_scattering": 16, "tunnelling_percent_of_conductivity": 42}, "ground_state": {"method": "r²SCAN", "program": "dft", "energy_above_hull_meV_per_atom": 107, "magnetic_order": "ferrimagnetic"}, "notes_on_the_results": {"notes": ["The forces are those of the ferrimagnetic state that was calculated, at 0 K. Its spins then have less symmetry than the crystal, so the fit averages the force constants over their domains, and misses the harmonic forces by 5.0%. Heat that the spins carry is left out, and so is their scattering of phonons. That scattering would lower the lattice's part, above all where the spins are disordered.", "The conductivity would be 14% higher without four-phonon scattering, and unchanged in the relaxation-time approximation.", "Our own correction for the longest sound waves, which phono3py's mesh samples poorly, gives 12% of the conductivity.", "At 600 K its phonons are strongly damped. Heat then also shifts their frequencies, which is left out, and can change the value by a third or more.", "A separate calculation of its harmonic spectrum, by frozen waves, found no imaginary mode at its own wavevectors.", "The remaining notes are on the crystal's structure and ground state.", "Another structure of this formula, one built by analogy with a form of Fe₅Al₈, in space group I-43m, lies 95 meV per atom below the crystal.", "A non-collinear magnetic order, of which none was calculated, is likely to be lower.", "In its magnetic order, a distortion strains the crystal by up to 0.8% and shifts atoms by up to 0.05 Å, which is averaged out in the structure that is given."]}, "run_times": {"this_property": ["Drawing of randomly displaced supercells: 2 s on 4 vCPUs (AMD EPYC).", "r²SCAN single point, 58 runs (spin-polarised): from 59 s (104 atoms, 2×2×2 k-mesh) to 5.6 min (130 atoms, 36 k-points) on 16 vCPUs, summing to 2.2 h.", "phono3py and FourPhonon, phonon Boltzmann transport with three-phonon scattering and randomly sampled four-phonon processes, after a fit of force constants to given forces (26 atoms, 189 three-phonon q-points): 4.9 min on 16 vCPUs (Intel Xeon).", "Together these used 36 vCPU-hours."]}}